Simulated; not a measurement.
{"formula": "KScGe2Br8", "space_group": "P-1", "property": "spin–orbit splittings at the band edges", "method": {"name": "r²SCAN with spin–orbit coupling", "program": "dft", "known_error": "In our tests on 11 semiconductors with no atom heavier than tellurium, r²SCAN's split-off energies were typically 5% under the measured ones (in Carrier and Wei, arXiv:cond-mat/0403409), while its gaps are usually too narrow, and its spin splittings have had only one test against measurement (Sakano et al., arXiv:1205.3005)."}, "notes": ["The bands, and so the gap, were made self-consistent with spin–orbit coupling, with no atom moved.", "The crystal has an inversion, which with time reversal keeps every level twofold, so no band's spins are split.", "Coordinates of k are in the reciprocal axes of the conventional cell.", "The remaining notes are on the crystal's structure and ground state.", "The gap of a halide in r²SCAN+rVV10 is typically 25 to 35% too narrow, by our tests."], "structure": {"cell": {"a": 6.263, "b": 7.408, "c": 8.291, "alpha": 92.64, "beta": 102.32, "gamma": 96.61}, "sites": [["K", "1a", 0, 0, 0], ["Sc", "1b", 0, 0, 0.5], ["Ge", "2i", 0.473, 0.618, 0.251], ["Br", "2i", 0.1466, 0.7067, 0.3821], ["Br", "2i", 0.2229, 0.2195, 0.3462], ["Br", "2i", 0.2568, 0.6177, 0.9677], ["Br", "2i", 0.3496, 0.0493, 0.7612]], "relaxed_in": "r²SCAN+rVV10", "starting_structure": "a calculated one from the Alexandria database"}, "values": {"r²SCAN_gap_without_the_coupling_eV": 2.91, "r²SCAN_gap_with_the_coupling_eV": 2.86, "valence_top_at": "Γ", "conduction_bottom_at": "zone-boundary point k = (0.5, 0, 0)", "valence_spin_splitting_meV": 0, "valence_spin_splitting_coefficient_α_eV_Å": 0, "conduction_spin_splitting_meV": 0, "conduction_spin_splitting_coefficient_α_eV_Å": 0}, "ground_state": {"method": "r²SCAN+rVV10", "program": "dft", "energy_above_hull_meV_per_atom": 52, "magnetic_order": "none"}, "notes_on_the_results": {"notes": ["Without the coupling, neither edge is a threefold level that lies clear of the other bands, so no split-off energy is given."]}, "run_times": {"this_property": ["r²SCAN single point (12 atoms, 30 k-points): 15 s on 4 vCPUs (Intel Xeon).", "r²SCAN single point (12 atoms, 112 k-points): 13 s on 16 vCPUs (Intel Xeon).", "r²SCAN single point with band energies, 2 runs (12 atoms, 30 k-points): 10 s (bands at 89 k-points) and 12 s (bands at 131 k-points) on 16 vCPUs (Intel Xeon).", "r²SCAN single point with band energies (12 atoms, 30 k-points, bands at 15 k-points): 16 s on 4 vCPUs (Intel Xeon).", "r²SCAN+SOC single point with band energies (12 atoms, 30 k-points, with a search for the band edges over many further k-points): 13 s on 16 vCPUs (Intel Xeon).", "Together these used 15 vCPU-minutes."]}}